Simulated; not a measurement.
{"formula": "LiAgInF6", "space_group": "P4_2nm", "property": "relaxed structure and formation energy", "method": {"name": "r²SCAN", "program": "dft", "known_error": "On oxides and halides in our tests, it missed measured formation enthalpies by 0.07 eV per atom and volumes by 1% on average. Its competing phases and elements may have used any of our builds. Put on one zero, their energies agreed within 0.13 meV per atom in nine of ten, but about one magnetic run in fifty ended in another state."}, "notes": ["A learned potential took the relaxation's first steps, and DFT finished it. No distortion of lower symmetry was looked for, except any that an order of spins or orbitals brings, so the crystal may be unstable against one.", "The hull is built from a list of measured and predicted phases of these elements, in the same method. Most of those were relaxed by a learned potential and then loosely by DFT, which in a few left the potential's cell as it was.", "In our tests the cohesive energies of 22 transition metals missed by 0.4 eV per atom on average, and a compound carries its elements' errors in proportion.", "A label such as F1 counts that element's sites, in the structure's order.", "The formation energy is relative to bcc Li, fcc Ag, tetragonal In and F₂ molecules.", "Our list of phases has no other structure of this formula, so none was compared.", "Its gap is called direct or indirect in the zone of the magnetic cell, which is twice as large as the crystal's primitive cell and folds its bands.", "r²SCAN can choose the wrong magnetic order, or give one to a crystal that really has none."], "caution": "Some of these results are doubtful; see the notes after them.", "structure": {"cell": {"a": 4.791, "c": 10.173}, "sites": [["Li", "2a", 0, 0, 0], ["Ag", "2a", 0, 0, 0.3245], ["In", "2a", 0, 0, 0.6529], ["F", "4c", 0.1925, 0.1925, 0.8195], ["F", "4c", 0.1983, 0.1983, 0.1453], ["F", "4c", 0.2082, 0.2082, 0.5026]], "relaxed_in": "r²SCAN", "before_relaxation": {"source": "a calculated one from the Alexandria database", "space_group": "P4_2nm", "cell": {"a": 4.911, "c": 10.25}, "sites": [["Li", "2a", 0, 0, 0], ["Ag", "2a", 0, 0, 0.3269], ["In", "2a", 0, 0, 0.6566], ["F", "4c", 0.1894, 0.1894, 0.8232], ["F", "4c", 0.1997, 0.1997, 0.1489], ["F", "4c", 0.2061, 0.2061, 0.5052]]}}, "values": {"formation_energy_eV_per_atom": -2.362, "energy_above_hull_meV_per_atom": 49, "cohesive_energy_eV_per_atom": 3.71, "band_gap_eV": 0.82, "gap_is_direct": true, "least_direct_gap_eV": 0.82, "density_g_per_cm3": 4.89, "volume_Å3_per_atom": 12.97, "magnetic_order": "antiferromagnetic", "kind_of_order_is_decided_in_this_method": true, "net_moment_μB_per_formula_unit": 0.0, "dimensions_of_bonding": 3, "is_polar": true, "nearest_neighbours_Å": {"Li–F": 1.98, "In–F": 2.05, "Ag–F": 2.08}, "neighbours": {"Li": "6 F (2 at 1.98, 2 at 2.00 and 2 at 2.25 Å) [LiF₆ octahedron, uneven bonds, angles 71 to 102°]", "Ag": "6 F (2 at 2.08, 2 at 2.26 and 2 at 2.30 Å) [AgF₆ octahedron, uneven bonds, angles 73 to 106°]", "In": "6 F (2 at 2.05, 2 at 2.08 and 2 at 2.14 Å) [InF₆ octahedron, angles 75 to 100°]", "F1": "1 Ag at 2.08 Å, 1 In at 2.14 Å and 1 Li at 2.25 Å", "F2": "1 Li at 2.00 Å, 1 In at 2.05 Å and 1 Ag at 2.26 Å", "F3": "1 Li at 1.98 Å, 1 In at 2.08 Å and 1 Ag at 2.30 Å"}, "shortest_distances_of_other_pairs_Å": {"Li–Ag": 3.3, "Ag–In": 3.34, "Li–In": 3.53}, "lowest_mixture_of_other_formulas": [{"formula": "LiInF4", "space_group": "I4_1/a", "share_of_atoms": 0.667, "formation_energy_eV_per_atom": -2.953, "structure_is_from": "our own calculations"}, {"formula": "AgF2", "space_group": "Pbca", "share_of_atoms": 0.333, "formation_energy_eV_per_atom": -1.328, "structure_is_from": "the Materials Project"}], "energy_above_that_mixture_meV_per_atom": 49}, "notes_on_the_results": {"notes": ["Through its 6 F, Li shares edges with 1 Ag and 1 In, and corners with 4 Ag and 4 In. Through its 6 F, Ag shares edges with 1 Li and 1 In, and corners with 4 Li and 4 In. Through its 6 F, In shares edges with 1 Li and 1 Ag, and corners with 4 Li and 4 Ag.", "Without a U, the gap in r²SCAN of a compound with moments on an open d shell can be several times too narrow."]}, "run_times": {"relaxation_and_ground_state": ["The learned potential PET-MAD, first guess at the structure, which DFT may not use (18 atoms): 10 s on 4 vCPUs (Intel Xeon).", "r²SCAN single point, 5 runs (18 atoms): from 10 s (72 k-points, light settings) to 33 s (72 k-points, spin-polarised, light settings) on 4 vCPUs (Intel Xeon), summing to 2.0 min.", "r²SCAN single point, 9 runs (spin-polarised): from 9 s (36 atoms, 36 k-points, light settings) to 60 s (36 atoms, 96 k-points) on 16 vCPUs (Intel Xeon), summing to 3.6 min.", "r²SCAN relaxation (18 atoms, 72 k-points, spin-polarised, 7 steps): 20 s on 16 vCPUs (Intel Xeon).", "r²SCAN single point with band energies, 2 runs (36 atoms, 96 k-points, spin-polarised): 75 s (bands at 38 k-points) and 1.9 min (bands at 121 k-points) on 16 vCPUs (Intel Xeon).", "Together these used 2.0 vCPU-hours."]}}